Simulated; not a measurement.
{"formula": "CaF2", "space_group": "Pnma", "property": "elastic stiffness", "method": {"name": "r²SCAN, from the stresses under strains of about 1% with the atoms relaxed, at 0 K", "program": "dft", "known_error": "In our tests of r²SCAN on semiconductors and insulators without moments, the bulk modulus was typically 6% from the measured one (167 crystals), and the shear modulus 4%, mostly too high (57)."}, "notes": ["The constants are the independent ones, in Voigt's notation, with x along a and y in the plane of a and b.", "The first three moduli are a polycrystal's, as Hill's means of Reuss's and Voigt's bounds, and they give the sound speeds and the Debye temperature. The hydrostatic bulk modulus is a single crystal's, in the limit of zero pressure. The minimum conductivity is Cahill's estimate of what vibrations alone would carry in the same solid fully disordered, at high temperature, and isn't the crystal's.", "An elastically stable crystal can still have unstable vibrations.", "The remaining notes are on the crystal's structure and ground state.", "A real form can lie above another if it is made at high pressure or temperature. DFT can also misrank two forms, as r²SCAN puts rutile above anatase, and hcp Co above bcc.", "The gap of a halide in r²SCAN is typically 25 to 35% too narrow, by our tests."], "structure": {"cell": {"a": 5.927, "b": 3.563, "c": 6.972}, "sites": [["Ca", "4c", 0.2492, 0.25, 0.111], ["F", "4c", 0.3573, 0.25, 0.426], ["F", "4c", 0.479, 0.25, 0.8355]], "relaxed_in": "r²SCAN", "starting_structure": "a calculated one from the Materials Project"}, "values": {"bulk_modulus_GPa": 85.4, "shear_modulus_GPa": 36.2, "young_modulus_GPa": 95.2, "poisson_ratio": 0.31, "elastically_stable": true, "elastic_constants_GPa": {"C11": 153, "C12": 50.2, "C13": 59.8, "C22": 129, "C23": 56.0, "C33": 160, "C44": 16.2, "C55": 39.4, "C66": 49.5}, "density_g_per_cm3": 3.52, "hydrostatic_bulk_modulus_GPa": 84.8, "bulk_modulus_bounds_GPa": [84.8, 85.9], "shear_modulus_bounds_GPa": [33.0, 39.4], "universal_anisotropy_index": 0.97, "bulk_over_shear_modulus": 2.36, "young_moduli_along_x_y_z_GPa": [123, 103, 124], "linear_compressibilities_along_x_y_z_per_TPa": [3.68, 4.97, 3.15], "longitudinal_sound_speed_km_per_s": 6.16, "transverse_sound_speed_km_per_s": 3.21, "mean_sound_speed_km_per_s": 3.59, "debye_temperature_K": 463, "minimum_lattice_thermal_conductivity_W_per_m_K": 1.3}, "measured": ["The measured bulk modulus is 74 ± 5 GPa, at room temperature, by x-ray diffraction under pressure, on a powder (Dorfman et al., Physical Review B, 2010).", "A bulk modulus that is fitted to volumes under pressure depends on how fast the fit lets it rise with pressure, and can be off by several per cent. At room temperature it also tends to lie below its value at 0 K.", "Measured on CaF2 (Fm-3m): Debye temperature 474 K (representative value).", "Measured on CaF2 (phase not stated): Debye temperature 474 K (17 to 328 K, calorimetric, mean value fitted over the temperature range, heat capacity Debye fit).", "Measured on CaF2 (Fm-3m): Debye temperature 479 K (calorimetric, high-temperature value from specific heat).", "Measured on CaF2 (Fm-3m): Poisson's ratio 0.28 (polycrystal, hot forged).", "Measured on CaF2 (fluorite, Fm-3m): Poisson's ratio 0.29.", "Measured on CaF2 (fluorite, Fm-3m): Poisson's ratio 0.29 (isotropic polycrystal average).", "Measured on CaF2 (Fm-3m): Young's modulus 110 GPa.", "Measured on CaF2 (cubic, Fm-3m): Young's modulus 108 GPa (polycrystal, 293 K).", "Measured on CaF2 (Fm-3m): Young's modulus 110 GPa (295.5 K, Hill average of single-crystal constants).", "Measured: bulk modulus 74.5 GPa (PbCl2 type).", "Measured on CaF2 (Fm-3m): density 3.18 g/cm³ (natural).", "Measured on CaF2 (fluorite, Fm-3m): longitudinal speed of sound 6.68 km/s (isotropic polycrystalline average).", "Measured on CaF2 (Fm-3m): longitudinal speed of sound 6.679 km/s (295.5 K, Hill average of single-crystal constants).", "Measured on CaF2 (fluorite, Fm-3m): longitudinal speed of sound 6.68 km/s (isotropic polycrystal average).", "Measured on CaF2 (Fm-3m): shear modulus 40.9 GPa (polycrystal).", "Measured on CaF2 (Fm-3m): shear modulus 42.7 GPa (polycrystal, 298 K, Hill average computed from single-crystal elastic constants).", "Measured on CaF2 (fluorite, Fm-3m): shear modulus 42.74 GPa (298 K, Hill average of single-crystal constants, pulse ultrasonic).", "Measured on CaF2 (fluorite, Fm-3m): transverse speed of sound 3.62 km/s (isotropic polycrystalline average).", "Measured on CaF2 (Fm-3m): transverse speed of sound 3.64 km/s (isotropic average).", "Measured on CaF2 (fluorite, Fm-3m): transverse speed of sound 3.659 km/s (298 K, Hill average of single-crystal constants, pulse ultrasonic)."], "ground_state": {"method": "r²SCAN", "program": "dft", "energy_above_hull_meV_per_atom": 35, "magnetic_order": "none"}, "notes_on_the_results": {"notes": ["The remaining notes are on the crystal's structure and ground state.", "The crystal lies 35 meV per atom above another structure of this formula, a measured one (COD 2300449) in space group Fm-3m."]}, "run_times": {"this_property": ["r²SCAN relaxation in a fixed cell for the elastic constants, 7 runs (12 atoms, 144 k-points): from 5 s to 10 s (both of those: 3 steps) on 16 vCPUs (AMD EPYC), summing to 52 s."]}}